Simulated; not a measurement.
{"formula": "Se2IBr", "space_group": "C2/c", "property": "electric field gradients and quadrupole couplings", "method": {"name": "r²SCAN+rVV10", "program": "dft", "known_error": "In our tests on 74 crystals, 83 quadrupole couplings of various elements lay typically 10% from the measured ones, and within 25% four times in five, though small ones can be far off."}, "notes": ["The gradients are for atoms at rest. Vzz is the tensor's principal value of largest size. A coupling is the size of eQVzz/h, for the isotope's tabulated quadrupole moment Q (Stone, IAEA, INDC(NDS)-0833, 2021).", "Spin–orbit coupling is left out, which can move the gradients at and beside I. In our tests it moved some heavy elements' by next to nothing, and Bi's in Bi₂Se₃ by over half."], "caution": "The crystal's structure or ground state is in some doubt; see the notes after the results.", "values": {"sites": {"Se": {"Vzz_1e21_V_per_m2": 31.7, "asymmetry": 0.76}, "I": {"Vzz_1e21_V_per_m2": 127, "asymmetry": 0.02, "isotope": "127I", "quadrupole_coupling_size_MHz": 2109, "highest_NQR_line_MHz": 633}, "Br": {"Vzz_1e21_V_per_m2": 82.6, "asymmetry": 0.0, "Vzz_axis": "towards a neighbouring Se", "isotope": "79Br", "quadrupole_coupling_size_MHz": 617, "highest_NQR_line_MHz": 308}}}, "structure": {"cell": {"a": 8.581, "b": 8.247, "c": 8.186, "beta": 91.49}, "sites": [["Se", "8f", 0.2436, 0.1186, 0.45], ["I", "4e", 0, 0.6329, 0.25], ["Br", "4e", 0, 0.139, 0.25]], "relaxed_in": "r²SCAN+rVV10", "starting_structure": "a calculated one from the Alexandria database"}, "ground_state": {"method": "r²SCAN+rVV10", "program": "dft", "energy_above_hull_meV_per_atom": 84, "magnetic_order": "none"}, "notes_on_the_results": {"notes": ["By Löwdin's projections, Br's p orbital along the axis of Vzz holds 1.22 electrons, and the two across it 1.95 each on average. These counts move charge from anions to cations, so they compare only between sites with like neighbours, and to about 0.03 electron. In our tests such counts followed large changes of a gradient, but not always those of about 10%.", "The remaining notes are on the crystal's structure and ground state.", "The crystal's relaxation moved far from the starting structure.", "At its size, the gap in r²SCAN+rVV10 is typically 20 to 40% too narrow, by our tests, and can be under half the real one."]}, "run_times": {"this_property": ["r²SCAN+rVV10 single point with electric field gradients (8 atoms, 147 k-points): 17 s on 4 vCPUs (Intel Xeon).", "r²SCAN+rVV10 single point (8 atoms, 147 k-points): 37 s on 4 vCPUs (Intel Xeon).", "Together these used 3.6 vCPU-minutes."]}}